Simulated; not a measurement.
{"formula": "Cu2HgSiSe3S", "space_group": "Cm", "property": "point defect", "of": {"defect": "P on Si's site"}, "method": {"name": "r²SCAN supercell at one k-point, searched from several starting structures in PBEsol, corrected for its size, and set against HSE06's band edges", "program": "VASP 6.6.1, with our DFT code for the band edges and the permittivity, and pydefect 0.10.1 for the correction", "known_error": "Twenty donors' levels were 0.15 eV from measured ones on average, but the seven deeper than 0.1 eV were 0.4 off and the worst 1.4; formation energies were 0.5 eV off for Schottky and Frenkel pairs, nearly all in halides, and a like calculation of neutral oxygen vacancies was 0.8 eV off."}, "notes": ["Only the nearest neighbours are listed, so longer bonds may be left out.", "The remaining notes are on the crystal's structure and ground state.", "r²SCAN puts Cu's and Ag's filled d levels too high, so such a compound's gap is typically 0.6 to 1.1 eV too narrow, and can close."], "caution": "Some of these results are doubtful; see the notes after them.", "values": {"host_band_gap_eV": 1.08, "stable_charges": [1, 0], "transition_levels": [{"charges": "+1/0", "above_valence_band_eV": 1.07, "below_conduction_band_eV": 0.01, "kind": "shallow donor"}], "formation_energy_with_fermi_level_at_valence_band_top_eV": {"+1": 0.67, "0": 1.74}, "formation_energy_with_fermi_level_in_mid_gap_eV": 1.21, "growth_for_these_energies": {"favours_the_defect": "most", "chemical_potentials_from_elements_at_0_K_eV": {"P": -0.21, "Si": -0.55}, "in_equilibrium_with": ["the phases into which the crystal would decompose, in its place", "elemental Hg", "solid HgSe from the Materials Project", "solid Hg₂SiSe₄ (structure by analogy)", "solid Cu₂HgSiSe₄ from the Materials Project", "solid CuP₂ from the Materials Project"]}}, "structure": {"cell": {"a": 8.026, "b": 8.051, "c": 6.669, "beta": 126.51}, "sites": [["Cu", "4b", 0, 0.2351, 0], ["Hg", "2a", 0.501, 0, 0.4883], ["Si", "2a", 1.0006, 0, 0.4774], ["Se", "2a", 0.6435, 0, 0.2122], ["Se", "4b", 0.1289, 0.2204, 0.7511], ["S", "2a", 0.0912, 0, 0.2314]], "relaxed_in": "r²SCAN", "starting_structure": "a calculated one from the Open Quantum Materials Database"}, "ground_state": {"method": "r²SCAN", "program": "our DFT code", "energy_above_hull_meV_per_atom": 11, "magnetic_order": "none"}, "notes_on_the_results": {"notes": ["Charges from +1 to −1 were calculated, in a supercell of 48 atoms whose images lie 10.5 Å apart. There, at one mean-value k-point, away from Γ, VASP relaxed eleven defect structures with PBEsol, and then, with r²SCAN, the best at each charge that the defect held. A relaxation stops, often at its first step in the second functional, once it is predicted to gain under 4 meV more in the first or 8 meV in the second, and that gain is counted. One that runs out of steps may have up to 50 meV left. The size correction (after Kumagai and Oba) uses a static permittivity of 11.7 to 16.2 by axis, from our DFT code's perturbation theory with r²SCAN. That functional gives this crystal a direct gap of only 0.37 eV, so the permittivity is a rough one, from a coarse k-mesh that avoids the points of high symmetry.", "Aligned by the mean electrostatic potential, HSE06's valence-band top lies 0.57 eV below r²SCAN's, and its conduction-band bottom 0.13 eV above r²SCAN's, whose gap is 0.37 eV with the supercell's settings. These values leave out spin–orbit coupling, which narrows the ground state's gap by 0.02 eV. Unless it is said below, a deep level stays put while those edges move, so its depth changes by that edge's shift.", "The level (+1/0) is shallow: no deeper state of its electron was found by a search that began in PBEsol, and a hydrogen-like model with a calculated band mass of 0.13 free-electron masses binds it by under 0.01 eV.", "At a charge of +1, it has 1 S at 2.13 Å and 3 Se at 2.27 to 2.31 Å, where Si had 1 S at 2.15 Å and 3 Se at 2.30 Å.", "These energies put the crystal 11 meV per atom above its competing phases of other formulas, which is within the functional's error, so it is taken as level with them, which narrows the chemical potentials' range or fixes them.", "With the Fermi level at the valence-band top, the formation energy is 3.15 eV at a charge of −1. By these runs that charge is never stable, and in a larger cell the defect may not keep it."]}, "run_times": {"this_property": ["Our DFT code, r²SCAN single point (8 atoms, 60 k-points): 10 s on 4 vCPUs (AMD EPYC).", "Our DFT code, HSE06 single point with band energies (8 atoms, 100 k-points, bands at 3 k-points): 93 s on 16 vCPUs (AMD EPYC).", "Our DFT code, r²SCAN single point with band energies (8 atoms, 5×5×5 k-mesh, bands at 4 k-points): 16 s on 4 vCPUs (AMD EPYC).", "Our DFT code, r²SCAN DFPT permittivity and Born charges with their ground state (8 atoms, 60 k-points): 2.7 min on 16 vCPUs (AMD EPYC).", "Our DFT code, r²SCAN DFPT Γ-point phonons with their ground state (8 atoms, 60 k-points): 16 min on 16 vCPUs (AMD EPYC).", "pydefect, finite-size charge corrections, 10 runs: 2 to 4 s each on 4 vCPUs (AMD EPYC), summing to 24 s.", "Its runs, timed or not, include those on the perfect crystal, and any on an element, but not those behind its hull of competing phases."]}}